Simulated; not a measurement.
{"formula": "CaGa2As2", "space_group": "R-3m", "property": "point defect", "of": {"defect": "O on As's site"}, "method": {"name": "HSE06 supercell at one k-point, with the atoms held where r²SCAN left them after a search in PBEsol, and corrected for its size", "program": "VASP 6.6.1, with our DFT code for the band gap and the permittivities, and pydefect 0.10.1 for the correction", "known_error": "Twenty donors' levels were 0.13 eV from measured ones on average, but the eight deeper than 0.1 eV were 0.3 off and the worst 1.2."}, "notes": ["Charges from +1 to −3 were calculated, in a supercell of 50 atoms whose images lie 10.3 Å apart. There, at one mean-value k-point, away from Γ, VASP relaxed 22 defect structures with PBEsol, and then, with r²SCAN, the best at each charge that the defect held. A relaxation stops, often at its first step in the second functional, once it is predicted to gain under 4 meV more in the first or 8 meV in the second, and that gain is counted. One that runs out of steps may have up to 50 meV left. The size correction (after Kumagai and Oba) uses a static permittivity of 16.5 to 19.5 by axis, from our DFT code's perturbation theory with r²SCAN. That functional gives this crystal a direct gap of only 0.23 eV, so the permittivity is a rough one, from a coarse k-mesh that avoids the points of high symmetry.", "A shallow level's depth isn't the hybrid's own, since the model takes its mass and permittivity from the study in r²SCAN."], "caution": "Some of these results are doubtful; see the notes after them.", "values": {"host_band_gap_eV": 0.4, "stable_charges": [0, -1, -2, -3], "transition_levels": [{"charges": "0/-1", "above_valence_band_eV": 0.0, "below_conduction_band_eV": 0.4, "kind": "shallow acceptor"}, {"charges": "-1/-2", "above_valence_band_eV": 0.02, "below_conduction_band_eV": 0.37, "kind": "shallow acceptor"}, {"charges": "-2/-3", "above_valence_band_eV": 0.05, "below_conduction_band_eV": 0.34, "kind": "shallow acceptor"}]}, "structure": {"cell": {"a": 3.987, "c": 24.966}, "sites": [["Ca", "3a", 0, 0, 0], ["Ga", "6c", 0, 0, 0.4513], ["As", "6c", 0, 0, 0.2564]], "relaxed_in": "r²SCAN", "starting_structure": "a calculated one from the Materials Project"}, "ground_state": {"method": "r²SCAN", "program": "our DFT code", "energy_above_hull_meV_per_atom": 0, "magnetic_order": "none"}, "notes_on_the_results": {"notes": ["VASP then ran HSE06 on three of the defect's structures and on the perfect cell, with the atoms held. Those are the states that were stable in r²SCAN or might become so, and the hybrid hasn't tested any other charge. The valence-band top is the perfect cell's highest level, moved by r²SCAN's step from its k-point to the true top, and the gap of 0.4 eV is HSE06's by our DFT code.", "As the Fermi level rises through the gap, the defect's charge goes from 0 to −1, then −2, then −3. (0/−1) is shallow: no deeper state of its hole was found, and a hydrogen-like model with a calculated band mass of 0.13 free-electron masses binds it by under 0.01 eV. (−1/−2) is shallow: no deeper state of its hole was found, and a hydrogen-like model with a calculated band mass of 0.13 free-electron masses binds it by roughly 0.023 eV. (−2/−3) is shallow: no deeper state of its hole was found, and a hydrogen-like model with a calculated band mass of 0.13 free-electron masses binds it by roughly 0.053 eV. No positive state was found to be stable in the gap.", "Counting from the valence-band top, the study from r²SCAN's energies, in the same gap, has (0/−1) shallow, under 0.01 eV from the valence-band top by a hydrogen-like model; (−1/−2) shallow, about 0.023 eV from the valence-band top by a hydrogen-like model; (−2/−3) shallow, about 0.053 eV from the valence-band top by a hydrogen-like model.", "At a charge of −3, it has 1 Ga at 1.99 Å and 3 Ca at 2.19 to 2.27 Å, where As had 3 Ga at 2.52 Å and 3 Ca at 3.00 Å (of which 2 Ga are now 3.39 to 3.41 Å away), and lies 1.3 Å off the site, and one Ga atom has moved 2.1 Å towards the defect's site.", "With so narrow a gap in r²SCAN the bands are far from parabolic, so the band mass is rough, and so is a shallow level's depth. Only the nearest neighbours are listed, so longer bonds may be left out.", "Another form of this crystal is 2 meV per atom lower, so this one may be unstable to a distortion that this supercell can't hold.", "The remaining notes are on the crystal's structure and ground state.", "In r²SCAN, a gap as narrow as this crystal's is often half the real one, or less."]}, "run_times": {"this_property": ["Our DFT code, r²SCAN single point (5 atoms, 100 k-points): 5 s on 4 vCPUs (Intel Xeon 6975P-C).", "Our DFT code, HSE06 single point with band energies, 2 runs (5 atoms, 196 k-points, bands at 3 k-points): 32 to 47 s each on 16 vCPUs (AMD EPYC).", "Our DFT code, r²SCAN single point with band energies (5 atoms, 200 k-points, bands at 4 k-points): 8 s on 4 vCPUs (AMD EPYC 9R45).", "Our DFT code, r²SCAN DFPT permittivity and Born charges with their ground state (5 atoms, 100 k-points): 3.2 min on 4 vCPUs (Intel Xeon 6975P-C).", "Our DFT code, r²SCAN DFPT Γ-point phonons with their ground state (5 atoms, 100 k-points): 12 min on 4 vCPUs (AMD EPYC 7R32).", "pydefect, finite-size charge corrections, 25 runs: 2 to 3 s each on 4 vCPUs, summing to 57 s.", "Its runs, timed or not, include those on the perfect crystal, and the semilocal search for the defect's structures."]}}